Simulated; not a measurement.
{"reaction": "Ru(CO)4(PF3) → Ru(CO)3(PF3) + CO", "what": "Loss of CO from tetracarbonyl(trifluorophosphine)ruthenium as a neutral molecule, in the gas", "ligands": {"CO": "carbonyl", "PF3": "trifluorophosphine"}, "about": "Each species is calculated as one uncharged molecule in vacuum, in its lowest form found, whatever its form in a real solid, liquid or vapour. Molecules are chosen to fill series, and some have never been made.", "series": ["Loss of CO from Ru(CO)4Z (Z neutral) as a neutral molecule, in the gas"], "method": {"program": "The DFT code, in Gaussian basis sets, with all electrons and scalar relativity (X2C).", "structures": "Shapes, conformers and spins were searched with the learned potential OrbMol-v2. The lowest few of each spin were then relaxed in PBE0-D3(BJ), which also gave the harmonic vibrations. That used x2c-TZVPPall on C and H, and the energies' basis on other atoms.", "energies": "Single points on those structures, each with a search for lower electronic states, in x2c-TZVPPall (quadruple zeta from K on) with added diffuse functions, and with no counterpoise correction. Open shells are unrestricted, and so is a singlet where that lowers it. Each species has the spin that is lowest in ωB97M-V, which is the main method. ωB97M(2) is a double hybrid. Its second-order term can fail badly for a partly filled d shell, above all in the first row.", "CCSD(T)": "On restricted Hartree–Fock orbitals, in x2c-TZVPPall, plus MP2's change on going to x2c-QZVPPall with added diffuse functions. Hf to Hg instead have cc-pwCVTZ-PP and cc-pwCVQZ-PP, with core potentials. The valence is correlated, with any shells just under it, and the rest is frozen. It isn't extrapolated to a complete basis.", "thermal_terms": "An ideal gas at 1 bar, of rigid rotors with PBE0-D3(BJ)'s unscaled harmonic vibrations. The entropy of modes under about 100 cm⁻¹ is damped by Grimme's formula. Only one conformer counts, so entropies and free energies of floppy molecules are rough. All the methods share these terms, and the spin–orbit shift.", "charges_and_bond_orders": "Intrinsic charges and spin populations come from the DFT code's own form of intrinsic atomic orbitals, and bond orders are Wiberg–Mayer indices in similar orbitals.", "spin_orbit_coupling": "Its shift is that of self-consistent two-component PBE0, in a triple-zeta basis with spin–orbit core potentials on heavy atoms. A light degenerate radical has its first-order lowering instead, and a free F, Cl or Br atom has its hydride's shift plus that lowering (an atom's from the DFT code's built-in PBE atom)."}, "check_against_measurements": "On 25 measured binding enthalpies of neutral ligands (mostly CO on transition metals, and amines and ethers on group 13), ωB97M-V is off by a mean of 13 kJ/mol (12%), and misses the marks that were set beforehand. Its changes between like molecules are 52% off, and 23 of the 27 clear ones have the right sign. The other methods' mean errors are PBE0-D3(BJ) 14% (a miss), r²SCAN-D4 17% (a miss), ωB97M(2) 27% (a miss), CCSD(T) 9.9% on 18. CCSD(T)'s leaves out 2 cases with a free Cu atom or opposed spins, withheld by a rule made after this check showed that such values can be far off.", "check_of_the_search": "Of 139 random reactions that were searched again, with 2.5 times the effort and other random starts, 0 of 263 species and 2 of 32 saddles came out over 4 kJ/mol lower. The largest fall in a barrier was 41 kJ/mol (13%). The reaction enthalpies moved by a mean of 0.1 kJ/mol (0.04%). That leaves out 1 whose repeat hadn't ended.", "products_less_reactants": {"enthalpy_at_298_K_kJ_per_mol": {"ωB97M-V": 136.4, "PBE0-D3(BJ)": 153.4, "r²SCAN-D4": 157.6, "ωB97M(2)": 149.5, "CCSD(T)": 136.0}, "agreement": "The 5 values agree on its sign. They span 22 kJ/mol, or 16% of ωB97M-V's.", "its_parts_kJ_per_mol": {"ωB97M-V electronic energy": 142.9, "spin–orbit shift": -0.1, "PBE0-D3(BJ) zero-point energy": -8.9, "heating to 298 K": 2.4}, "PBE0-D3(BJ)_entropy_at_298_K_J_per_mol_K": 155, "ωB97M-V_Gibbs_energy_at_1_bar_kJ_per_mol": {"298 K": 90, "500 K": 58, "700 K": 26}, "D3(BJ)_dispersion's_part_of_PBE0's_value_kJ_per_mol": 10.5}, "the_broken_bond_in_PBE0-D3(BJ)": {"ligand": "CO", "distances_Å": {"Ru–C": 1.941}, "bond_order": 0.77, "relaxed_force_constant_N_per_m": 243, "ligand's_intrinsic_charge_e": -0.14, "ligand's_Bader_charge_e": -0.17, "electronic_energy_to_part_the_unrelaxed_fragments_kJ_per_mol": 194, "their_relaxation_afterwards_kJ_per_mol": {"the rest": -33, "the ligand": -1}}, "ceilings_on_the_rate": {"method": "A rough ceiling, as no path was searched: the equilibrium constant, times the rate at which the two products would rejoin if every collision of hard spheres 5 Å across did so, and at most kT/h. A barrier to rejoining, a change of spin or the need to line up makes the real rate lower, perhaps by powers of ten. It's the forward rate alone, in the high-pressure limit, so a small molecule at a reactor's pressure can be far slower, and a surface far faster. The rates aren't checked against measurements, and an error of 10 kJ/mol changes one 8-fold at 300 °C. The methods share their entropies, whose error can be tenfold too, and isn't in the spread.", "200 °C": {"log10_of_the_rate_per_s": {"ωB97M-V": 3.0, "PBE0-D3(BJ)": 1.2, "r²SCAN-D4": 0.7, "ωB97M(2)": 1.6, "CCSD(T)": 3.1}, "spread_across_methods_in_powers_of_ten": 2.4, "in_ωB97M-V": {"set_by": "the products' parting", "ΔH_kJ_per_mol": 135, "log10_of_the_prefactor_of_exp(−ΔH/RT)_per_s": 18.0}}, "300 °C": {"log10_of_the_rate_per_s": {"ωB97M-V": 5.6, "PBE0-D3(BJ)": 4.1, "r²SCAN-D4": 3.7, "ωB97M(2)": 4.4, "CCSD(T)": 5.7}, "spread_across_methods_in_powers_of_ten": 2.0, "in_ωB97M-V": {"set_by": "the products' parting", "ΔH_kJ_per_mol": 134, "log10_of_the_prefactor_of_exp(−ΔH/RT)_per_s": 17.9}}, "400 °C": {"log10_of_the_rate_per_s": {"ωB97M-V": 7.5, "PBE0-D3(BJ)": 6.1, "r²SCAN-D4": 5.8, "ωB97M(2)": 6.4, "CCSD(T)": 7.5}, "spread_across_methods_in_powers_of_ten": 1.7, "in_ωB97M-V": {"set_by": "the products' parting", "ΔH_kJ_per_mol": 133, "log10_of_the_prefactor_of_exp(−ΔH/RT)_per_s": 17.8}}}, "species": [{"species": "Ru(CO)4(PF3)", "name": "tetracarbonyl(trifluorophosphine)ruthenium", "formula": "C4F3O4PRu", "spin": "singlet", "spins_tried": ["singlet", "triplet"], "starts_relaxed": {"by the learned potential": 22, "by DFT, until clearly higher": 4}, "in_PBE0-D3(BJ)": {"bonds_to_the_centre": [{"ligand": "CO", "count": 4, "distances_Å": {"Ru–C": 1.939}, "bond_order": 0.81, "relaxed_force_constant_N_per_m": 261, "ligand's_intrinsic_charge_e": -0.06}, {"ligand": "PF3", "count": 1, "distances_Å": {"Ru–P": 2.235}, "bond_order": 0.62, "relaxed_force_constant_N_per_m": 196, "ligand's_intrinsic_charge_e": 0.05}], "angles_degrees": {"C–Ru–C": [89, 127, 177], "C–Ru–P": [92, 115, 117]}, "centre's_charge_e": {"intrinsic": 0.34, "Bader": 0.55}, "dipole_moment_D": 0.19, "highest_filled_level_eV": -6.98, "orbital_gap_eV": 5.42, "zero_point_energy_kJ_per_mol": 115.7, "entropy_at_298_K_J_per_mol_K": 509, "strongest_harmonic_infrared_bands_[cm⁻¹,km/mol]": [[877, 703], [892, 145], [2106, 1357], [2125, 256], [2137, 1427]], "atoms_Å": "Ru 0.000 0.000 0.000; C 1.742 -0.130 -0.841; O 2.761 -0.210 -1.329; C -0.285 -1.883 -0.355; O -0.450 -2.991 -0.556; C -1.705 0.060 0.923; O -2.700 0.092 1.464; C 0.841 0.794 1.559; O 1.333 1.253 2.476; F -0.408 2.928 -1.521; P -0.729 1.398 -1.584; F -2.266 1.529 -1.827; F -0.275 1.175 -3.062"}}, {"species": "Ru(CO)3(PF3)", "name": "tricarbonyl(trifluorophosphine)ruthenium", "formula": "C3F3O3PRu", "spin": "singlet", "spins_tried": ["singlet", "triplet"], "starts_relaxed": {"by the learned potential": 22, "by DFT, until clearly higher": 4}, "in_PBE0-D3(BJ)": {"bonds_to_the_centre": [{"ligand": "CO", "count": 1, "distances_Å": {"Ru–C": 1.9}, "bond_order": 0.95, "relaxed_force_constant_N_per_m": 263, "ligand's_intrinsic_charge_e": -0.09}, {"ligand": "CO", "count": 2, "distances_Å": {"Ru–C": 1.937}, "bond_order": 0.84, "relaxed_force_constant_N_per_m": 231, "ligand's_intrinsic_charge_e": -0.04}, {"ligand": "PF3", "count": 1, "distances_Å": {"Ru–P": 2.196}, "bond_order": 0.8, "relaxed_force_constant_N_per_m": 209, "ligand's_intrinsic_charge_e": 0.09}], "angles_degrees": {"C–Ru–C": [92, 171], "C–Ru–P": [92, 134]}, "centre's_charge_e": {"intrinsic": 0.08, "Bader": 0.45}, "dipole_moment_D": 1.3, "highest_filled_level_eV": -6.99, "orbital_gap_eV": 3.79, "zero_point_energy_kJ_per_mol": 93.4, "entropy_at_298_K_J_per_mol_K": 466, "strongest_harmonic_infrared_bands_[cm⁻¹,km/mol]": [[863, 286], [888, 553], [2098, 952], [2113, 1759], [2194, 106]], "atoms_Å": "Ru 0.000 0.000 0.000; C -0.378 -1.603 -0.947; O -0.558 -2.657 -1.344; C -1.863 0.219 0.485; O -2.955 0.402 0.729; C 1.825 0.022 -0.652; O 2.878 0.091 -1.068; F 0.937 1.849 2.690; P 0.657 0.445 2.048; F -0.265 -0.101 3.183; F 1.992 -0.233 2.487"}}, {"species": "CO", "name": "carbon monoxide", "formula": "CO", "smiles": "[C-]#[O+]", "spin": "singlet"}], "run_times": ["search over shapes, conformers and spins, with the learned potential OrbMol-v2, 3 runs (2 to 13 atoms): 11 to 81 s each on 4 vCPUs (AMD EPYC, Intel Xeon).", "PBE0-D3(BJ) relaxations and vibrations, in the DFT code, 2 runs (11 to 13 atoms): 598 to 902 s each on 8 vCPUs (AMD EPYC).", "single points in four functionals, with PBE0's charges and bond orders, in the DFT code, 2 runs (11 to 13 atoms): 151 to 271 s each on 8 vCPUs (AMD EPYC).", "PBE0-D3(BJ) relaxations and vibrations, in the DFT code (2 atoms): 6 s on 4 vCPUs (AMD EPYC).", "single points in four functionals, with PBE0's charges and bond orders, in the DFT code (2 atoms): 9 s on 4 vCPUs (AMD EPYC).", "PBE0 single points without and with spin–orbit coupling, in the DFT code (13 atoms): 17 s on 8 vCPUs (AMD EPYC).", "CCSD(T) in a triple-zeta basis, and MP2 in a quadruple-zeta one, in the DFT code (13 atoms): 25 s on one H100.", "PBE0 single points without and with spin–orbit coupling, in the DFT code, 2 runs (2 to 11 atoms): 3 to 24 s each on 4 vCPUs (AMD EPYC).", "CCSD(T) in a triple-zeta basis, and MP2 in a quadruple-zeta one, in the DFT code (11 atoms): 395 s on 16 vCPUs (AMD EPYC).", "CCSD(T) in a triple-zeta basis, and MP2 in a quadruple-zeta one, in the DFT code (2 atoms): 3 s on 4 vCPUs (AMD EPYC).", "PBE0-D3(BJ) single points of the two unrelaxed fragments, in the DFT code (11 atoms): 49 s on 4 vCPUs (AMD EPYC)."]}